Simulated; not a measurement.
{"formula": "Li2AcNpF8", "space_group": "I-4", "property": "effective masses", "method": {"name": "r²SCAN without spin–orbit coupling or phonons, as the bare bands' conductivity masses, averaged over each edge's carriers at 300 K", "program": "The DFT code and BoltzTraP2 26.3.1"}, "notes": ["A carrier's mass is the harmonic mean over directions.", "The distance to the next band is the least at one k-point, among the states within 0.1 eV of the edge.", "The masses are averaged over magnetic domains.", "The moments are held in their order, which a real crystal may have lost at 300 K. Another order, even of nearly the same energy, can halve or double a heavy mass.", "Values are capped at 50 mₑ. A heavier mass is only rough, and the interpolation's noise can make it far too light.", "In reality an actinide's 5f bands are much changed by spin–orbit coupling and by correlation, which are left out, so the figures for any edge that is made of them are only a rough guide.", "The remaining notes are on the crystal's structure and ground state.", "A partly filled 5f shell has several states in r²SCAN, and a calculation can end in one that is up to 0.1 eV per atom above the lowest, with another gap and another ranking of the magnetic orders.", "The ground state's moments on neptunium are the spins alone, without the orbital moments that spin–orbit coupling brings. The real moments on neptunium, and their order, may be quite different, or they may vanish.", "r²SCAN puts the filled 5f levels of neptunium too high and the empty ones too low, so the real gap may be much wider than r²SCAN's, as it was by 1.5 to 2 eV in our tests of three dioxides.", "With spin–orbit coupling a gap in r²SCAN is usually too narrow, so it needn't be nearer the real one than the gap without.", "r²SCAN can choose the wrong magnetic order, or give one to a crystal that really has none."], "caution": "Some of these results are doubtful; see the notes after them.", "structure": {"cell": {"a": 5.338, "c": 11.842}, "sites": [["Li", "2a", 0, 0, 0], ["Li", "2c", 0, 0.5, 0.25], ["Ac", "2b", 0, 0, 0.5], ["Np", "2d", 0, 0.5, 0.75], ["F", "8g", 0.139, 0.2702, 0.9176], ["F", "8g", 0.1549, 0.7716, 0.326]], "relaxed_in": "r²SCAN", "starting_structure": "a calculated one from the Alexandria database"}, "values": {"electron_mass_mₑ": "over 50", "electron_masses_by_direction_mₑ": {"in the ab plane": "over 50", "along c": "over 50"}, "electron_density_of_states_mass_mₑ": 41, "effective_density_of_conduction_states_at_300_K_per_cm3": 6.6e+21, "distance_to_the_next_conduction_band_of_its_spin_eV": 0.03, "hole_mass_mₑ": "over 50", "hole_masses_by_direction_mₑ": {"in the ab plane": "over 50", "along c": "over 50"}, "hole_density_of_states_mass_mₑ": 38, "effective_density_of_valence_states_at_300_K_per_cm3": 5.8e+21, "distance_to_the_next_valence_band_of_its_spin_eV": 0.05}, "ground_state": {"method": "r²SCAN", "program": "dft", "energy_above_hull_meV_per_atom": 66, "magnetic_order": "antiferromagnetic"}, "notes_on_the_results": {"notes": ["Electrons: 2500 mₑ in the ab plane and 2200 along c, with a harmonic mean of 2400. Their density-of-states mass, with all bands and valleys, is 41.0 mₑ. At the edge's own wavevector, the next band of its spin lies 0.03 eV higher. Among the states within 0.1 eV of the edge, that vertical distance is no smaller.", "Holes: 4900 mₑ in the ab plane and 6000 along c, with a harmonic mean of 5300. Their density-of-states mass, with all bands and valleys, is 37.8 mₑ. At the edge's own wavevector, the next band of its spin lies 0.06 eV lower. Among the states within 0.1 eV of the edge, that vertical distance falls to about 0.05 eV.", "The gap of these bands, 2.10 eV, is well under HSE06's, 4.08, so their edges may be other states than the real ones, or have other shapes.", "The magnetic cell is twice as large as the crystal's primitive cell. That folds the bands, so the next band can be the same one, brought from another wavevector.", "The remaining notes are on the crystal's structure and ground state.", "In its magnetic order, a distortion strains the crystal by up to 0.5% and shifts atoms by up to 0.01 Å, which is averaged out in the structure that is given."], "on_the_method": {"known_error": "We have no test on magnets or on bands as narrow as its electrons' and holes', whose masses depend strongly on the functional, and whose real carriers often hop as small polarons."}}, "run_times": {"this_property": ["r²SCAN single point with band energies, 5 runs (24 atoms, 128 k-points, spin-polarised): from 5.1 min to 11 min (both of those: bands at 320 k-points) on 16 vCPUs, summing to 38 min.", "BoltzTraP2, band interpolation and Boltzmann transport (24 atoms, 14 bands, 86 irreducible k-points): 5 s on 4 vCPUs (AMD EPYC).", "Together these used 10 vCPU-hours."]}}